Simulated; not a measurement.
{"formula": "Y6Te2Se", "space_group": "C2/m", "property": "Bader charges", "method": {"name": "r²SCAN+rVV10, with Bader's analysis of the density", "program": "our DFT code", "known_error": "In our tests on over 100 crystals, our DFT code's and VASP's mean charges of an element differed by 0.01 e in the median, and by about 0.3 e at most, in perchlorates, where our DFT code's match a calculation with all the electrons."}, "notes": ["Sites are numbered by element in the order of the structure's list, and are given only where an element's atoms differ by 0.05 e or more.", "A Bader charge is not an oxidation state: in a salt it's usually smaller, and in an alloy it also counts how the atoms share the space.", "Our own script averages the atoms' charges, and gives any maximum of the density on a bond between two like atoms of a non-metal or metalloid to those atoms.", "Electrons between the atoms, as in an electride, count as an atom's unless the density has a maximum there.", "The values leave out spin–orbit coupling."], "structure": {"cell": {"a": 12.464, "b": 4.063, "c": 9.943, "beta": 92.91}, "sites": [["Y", "4i", 0.0551, 0, 0.2777], ["Y", "4i", 0.3574, 0, 0.0609], ["Y", "4i", 0.3606, 0, 0.4528], ["Te", "4i", 0.2534, 0, 0.7511], ["Se", "2a", 0, 0, 0]], "relaxed_in": "r²SCAN+rVV10", "starting_structure": "a calculated one from the Alexandria database"}, "values": {"mean_charges_e": {"Y": 0.89, "Te": -1.78, "Se": -1.77}, "charges_of_unlike_sites_e": {"Y1": 0.83, "Y2": 1.31, "Y3": 0.53}, "mean_basin_volumes_Å3": {"Y": 23.8, "Te": 39.0, "Se": 30.4}}, "ground_state": {"method": "r²SCAN+rVV10", "program": "our DFT code", "energy_above_hull_meV_per_atom": 34, "magnetic_order": "none"}, "run_times": {"this_property": ["Our DFT code, r²SCAN+rVV10 single point with Bader charges (9 atoms, 384 k-points): 24 s on 16 vCPUs (AMD EPYC)."]}}